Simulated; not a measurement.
{"formula": "Pd3P2S8", "space_group": "P-3m1", "property": "large polarons", "method": {"name": "r²SCAN+rVV10, by Fröhlich's model and Feynman's solution of it, from the band masses, the Born charges and the vibrations at Γ, with the response to a field in r²SCAN", "program": "dft", "known_error": "In our tests on six simple semiconductors and halides, the electrons' coupling lay within 20% of the value that follows from measurements in five (listed by Devreese, arXiv:cond-mat/0004497) and was half of it in CuCl (whose measured phonon we took from memory), and holes, edges of d or f bands and compounds of Pb, Bi or Po weren't tested."}, "notes": ["Masses are in electron masses, at the polar phonons' energy from each band edge, and α is the Fröhlich coupling. The model leaves out short-range forces, which can trap a carrier whatever its α.", "The remaining notes are on the crystal's structure and ground state.", "The gap in r²SCAN+rVV10 is typically 20 to 30% too narrow, by our tests."], "structure": {"cell": {"a": 6.882, "c": 7.242}, "sites": [["Pd", "3e", 0.5, 0, 0], ["P", "2d", "1/3", "2/3", 0.3333], ["S", "2d", "1/3", "2/3", 0.5972], ["S", "6i", 0.1794, 0.8206, 0.1872]], "relaxed_in": "r²SCAN+rVV10", "starting_structure": "a measured one from the Crystallography Open Database"}, "values": {"electron_frohlich_coupling": 0.329, "electron_polaron_binding_meV": 15, "electron_polaron_mass_m_e": 1.2, "hole_frohlich_coupling": 0.399, "hole_polaron_binding_meV": 18, "hole_polaron_mass_m_e": 1.8, "mean_longitudinal_polar_phonon_meV": 45}, "ground_state": {"method": "r²SCAN+rVV10", "program": "dft", "energy_above_hull_meV_per_atom": 0, "magnetic_order": "none"}, "notes_on_the_results": {"notes": ["ε∞ is 6.45 and ε₀ is 7.27, and 1/ε∞ − 1/ε₀, as a mean over directions, is 0.0172. The longitudinal polar modes that screen most lie between 30 and 92 meV. One mean stands for them only roughly.", "Electrons, at K: the conductivity mass is 1.1, and α uses ⟨√m⟩² = 1.2. Summed over the polar modes, α is 0.33, and with a mean phonon of 44 meV the length √(ħ/2mω) is 8.6 Å. The polaron is bound by 14.7 meV, and its mass is 1.2.", "Holes, at A: the conductivity mass is 1.7, and α uses ⟨√m⟩² = 1.7, over 2 bands. Summed over the polar modes, α is 0.40, and with a mean phonon of 45 meV the length √(ħ/2mω) is 7.1 Å. The polaron is bound by 18.1 meV, and its mass is 1.8. By direction and band, the masses run from about 0.78 to 4.2 or more, so one mass stands for them only roughly. Another valley, 0.14 eV further from the gap, is left out."]}, "run_times": {"this_property": ["r²SCAN+rVV10 finite-difference Γ-point phonons with their ground state (13 atoms, 4×4×4 k-mesh): 2.0 min on 16 vCPUs (AMD EPYC).", "r²SCAN DFPT permittivity and Born charges with their ground state (13 atoms, 4×4×4 k-mesh, 4×4×4 k-mesh for the field's response in a reduced basis): 88 s on 16 vCPUs (AMD EPYC).", "r²SCAN+rVV10 single point with band energies, 2 runs (13 atoms, 48 k-points): 7 s (bands at 56 k-points) and 8 s (bands at 70 k-points) on 16 vCPUs (AMD EPYC).", "r²SCAN+rVV10 single point with band energies, 3 runs (13 atoms, 48 k-points): from 10 s (bands at 3 k-points) to 14 s (bands at 6 k-points) on 4 vCPUs (AMD EPYC), summing to 35 s.", "Together these used 62 vCPU-minutes."]}}